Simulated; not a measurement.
{"formula": "CaBi2Ta2O9", "space_group": "C2/m", "property": "spin–orbit splittings at the band edges", "method": {"name": "r²SCAN with spin–orbit coupling", "program": "dft", "known_error": "In our tests on 11 semiconductors with no atom heavier than tellurium, r²SCAN's split-off energies were typically 5% under the measured ones (in Carrier and Wei, arXiv:cond-mat/0403409), while its gaps are usually too narrow, and its spin splittings have had only one test against measurement (Sakano et al., arXiv:1205.3005)."}, "notes": ["The bands, and so the gap, were made self-consistent with spin–orbit coupling, with no atom moved.", "The crystal has an inversion, which with time reversal keeps every level twofold, so no band's spins are split.", "Coordinates of k are in the reciprocal axes of the conventional cell."], "structure": {"cell": {"a": 5.521, "b": 5.521, "c": 12.757, "beta": 99.05}, "sites": [["Ca", "2a", 0, 0, 0], ["Bi", "4i", 0.2511, 0, 0.3995], ["Ta", "4i", 0.4333, 0, 0.8366], ["O", "2b", 0, 0.5, 0], ["O", "4h", 0, 0.2537, 0.5], ["O", "4i", 0.3988, 0, 0.6865], ["O", "8j", 0.1982, 0.2518, 0.8555]], "relaxed_in": "r²SCAN", "starting_structure": "a calculated one from the Materials Project"}, "values": {"r²SCAN_gap_without_the_coupling_eV": 2.73, "r²SCAN_gap_with_the_coupling_eV": 2.7, "valence_top_at": "zone-boundary point k = (0.5, 0.5, 0)", "conduction_bottom_at": "zone-boundary point k = (0, 0, 0.5)", "valence_spin_splitting_meV": 0, "valence_spin_splitting_coefficient_α_eV_Å": 0, "conduction_spin_splitting_meV": 0, "conduction_spin_splitting_coefficient_α_eV_Å": 0}, "ground_state": {"method": "r²SCAN", "program": "dft", "energy_above_hull_meV_per_atom": 44, "magnetic_order": "none"}, "notes_on_the_results": {"notes": ["Without the coupling, neither edge is a threefold level that lies clear of the other bands, so no split-off energy is given.", "The remaining notes are on the crystal's structure and ground state.", "The crystal's relaxation began in space group P-1 with 14 atoms in the primitive cell, and ended within 0.03 Å of the higher symmetry of space group C2/m.", "The crystal lies 44 meV per atom above another structure of this formula, a measured one (COD 1526607) in space group Cmc2_1.", "Without spin–orbit coupling, a wide gap in r²SCAN of an oxide of Bi is typically within about 10% of the measured edge of absorption."]}, "run_times": {"this_property": ["r²SCAN+SOC single point with band energies (14 atoms, 50 k-points, with a search for the band edges over many further k-points): 19 s on 16 vCPUs (AMD EPYC)."]}}